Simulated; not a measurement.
{"series": "Exchange of hydroxide, oxide or water for H₃PO₄, to give M(VI) with 1 × phosphate, at a net charge of 0", "what_changes": "the element M", "about": "These values are gathered from the members' own records, and the series may have further members that aren't given here. A pair of members is compared in the methods that have both. The methods disagree on it if two put it in opposite orders, each by more than any stated margin, and it's otherwise too close to tell if one is within that margin. Signs are counted likewise. A percentage is null where the mean size is within the margin. Agreement between methods doesn't show that they're right.", "quantities": [{"quantity": "log₁₀ K of exchange, with no outer waters", "methods_and_checks": ["Single points in def2-TZVPD and SMD water, with any CCSD(T) in a local approximation (DLPNO) and near its basis limit, on B3LYP-D4's structures and vibrations of the lowest forms that a learned potential proposed, at 25 °C. Each species' form was chosen by ωB97M-V, allowing for outer waters, and so needn't be its lowest without them, or in another method. We found too few measured constants of this sort to check it. As a rough guide, this is the check of our binding constants. Against 553 binding constants that were measured, or follow from measured constants, ωB97M-V's values with no outer waters were 9.3 powers of ten off on average (185% of their mean size), with a mean error of +9.3.", "The local approximation can err more for a metal's oxo ions than for other species. On seven such reactions it was within 0.04 eV of canonical CCSD(T) for four, and off by 1.0, 2.2 and 2.3 powers of ten for the rest, the last being for HMnO₄'s pKa with no outer waters, which it puts at −2.0 against the canonical −4.3 (about 50% off)."], "members": [{"member": "Cr", "note": "[CrO₂(OH)₂] + H₃PO₄ ⇌ [CrO₃(H₃PO₄)] + H₂O. Its record lists a doubt.", "ωB97M-V": -1.3, "PBE0-D3(BJ)": -1.4, "r²SCAN-D4": -2.3, "LC-ωPBE-D3(BJ)": -0.7}, {"member": "Mo", "note": "[MoO₂(OH)₂(H₂O)] + H₃PO₄ ⇌ [MoO₂(H₂PO₄)(OH)(H₂O)₂].", "ωB97M-V": 1.3, "PBE0-D3(BJ)": 0.7, "r²SCAN-D4": 1.3, "LC-ωPBE-D3(BJ)": 1.6}, {"member": "Ru", "note": "[RuO(OH)₄] + H₃PO₄ ⇌ [RuO₂(H₂PO₄)(OH)(H₂O)] + H₂O. For [RuO₂(H₂PO₄)(OH)(H₂O)]: Its closed shell is unstable: letting the spins polarise lowers PBE0's energy by 0.06 eV in a small basis, but the energies are the closed shell's. Its record lists a doubt.", "PBE0-D3(BJ)": -2.2, "r²SCAN-D4": -2.9, "LC-ωPBE-D3(BJ)": -1.9}, {"member": "W", "note": "[WO₂(OH)₂(H₂O)₂] + H₃PO₄ ⇌ [WO₂(H₂PO₄)(OH)(H₂O)₂] + H₂O.", "ωB97M-V": 2.8, "PBE0-D3(BJ)": 2.9, "r²SCAN-D4": 2.2, "LC-ωPBE-D3(BJ)": 3.4, "CCSD(T)": 3.7}]}, {"quantity": "the product's shortest bond from the centre to that ligand, in Å", "methods_and_checks": ["B3LYP-D4 in C-PCM water, with no outer waters. Each species' form was chosen by ωB97M-V, allowing for outer waters, and so needn't be its lowest without them, or in another method."], "members": [{"member": "Cr", "note": "In [CrO₃(H₃PO₄)].", "B3LYP-D4": 1.877}, {"member": "Mo", "note": "In [MoO₂(H₂PO₄)(OH)(H₂O)₂].", "B3LYP-D4": 2.023}, {"member": "Ru", "note": "In [RuO₂(H₂PO₄)(OH)(H₂O)]. For [RuO₂(H₂PO₄)(OH)(H₂O)]: Its closed shell is unstable: letting the spins polarise lowers PBE0's energy by 0.06 eV in a small basis, but the energies are the closed shell's.", "B3LYP-D4": 2.0}, {"member": "W", "note": "In [WO₂(H₂PO₄)(OH)(H₂O)₂].", "B3LYP-D4": 2.014}]}, {"quantity": "log₁₀ K of exchange, with 12 outer waters", "methods_and_checks": ["Single points in def2-TZVPD and SMD water, with any CCSD(T) in a local approximation (DLPNO) and near its basis limit, on B3LYP-D4's structures and vibrations of the lowest forms that a learned potential proposed, at 25 °C. Any CCSD(T) has ωB97M-V's outer waters. All methods share their arrangements, which scatter by about 6 kJ/mol a solute, so small differences between members may be chance. We found too few measured constants of this sort to check it. As a rough guide, this is the check of our binding constants. Against 553 binding constants that were measured, or follow from measured constants, ωB97M-V's values with 12 outer waters were 2.5 powers of ten off on average (50% of their mean size), with a mean error of +1.8.", "The local approximation can err more for a metal's oxo ions than for other species. On seven such reactions it was within 0.04 eV of canonical CCSD(T) for four, and off by 1.0, 2.2 and 2.3 powers of ten for the rest, the last being for HMnO₄'s pKa with no outer waters, which it puts at −2.0 against the canonical −4.3 (about 50% off)."], "members": [{"member": "Mo", "note": "[MoO₂(OH)₂(H₂O)] + H₃PO₄ ⇌ [MoO₂(H₂PO₄)(OH)(H₂O)₂].", "ωB97M-V": 2.9, "PBE0-D3(BJ)": 0.1, "r²SCAN-D4": 0.9}, {"member": "Ru", "note": "[RuO(OH)₄] + H₃PO₄ ⇌ [RuO₂(H₂PO₄)(OH)(H₂O)] + H₂O. For a cluster of [RuO₂(H₂PO₄)(OH)(H₂O)]: Its closed shell is unstable: letting the spins polarise lowers PBE0's energy by 0.06 eV in a small basis, but the energies are the closed shell's. Its record lists a doubt.", "PBE0-D3(BJ)": -0.6, "r²SCAN-D4": -2.8}, {"member": "W", "note": "[WO₂(OH)₂(H₂O)₂] + H₃PO₄ ⇌ [WO₂(H₂PO₄)(OH)(H₂O)₂] + H₂O.", "ωB97M-V": 1.1, "PBE0-D3(BJ)": 0.8, "r²SCAN-D4": -0.4}]}]}